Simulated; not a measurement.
{"property": "capture of carriers at a defect's level", "host": "α-Al₂O₃", "formula": "Al2O3", "space_group": "R-3c", "defect": "Te on a site of O", "symbol": "Te_O", "level": "(+3/+2)", "method": "Every value is calculated by DFT, and not measured, in our plane-wave PAW DFT code. Each is under its method's name: the screened hybrid HSE06; DD-r²SCAN, which is r²SCAN with a share of 1/ε∞ = 0.322 of unscreened exact exchange; the middle-range hybrid HISS; or plain r²SCAN, whose gap is too narrow. The cell has 190 sites, on r²SCAN's lattice, with one mean-value k-point and smooth cutoffs centred on 510 eV (HSE06 and HISS) and 540 eV (DD-r²SCAN and r²SCAN). Each charge's start came from a search of many sites, shapes and spins in r²SCAN and HSE06. HSE06 relaxed those starts. To find two states that a downhill path joins, one charge's structure is then given the other charge and relaxed. Each method relaxed both states at those spins, and followed each along the line through the minima, with closed shells kept unpolarised. Lower electronic states were searched for at both minima's structures, and not at the other points. The points take a looser SCF tolerance than the default, which moved a test's energy by under 0.2 meV. Where the carrier leaves its orbital on the defect, the difference of the two curves is extended as a straight line. Levels have Kumagai and Oba's correction (Phys. Rev. B 89, 195205), and count from that method's own band edges. The ions beyond the cell are added, as a second vibration that a point charge displaces, to the relaxation energies, Huang–Rhys factors, light, barriers and cross-sections. Cross-sections follow Alkauskas, Yan and Van de Walle (Phys. Rev. B 90, 075202), on each method's anharmonic curves. All take HSE06's electron–phonon coupling with the bands within 26 meV of the edge, uncorrected for the cell's charge, and a point charge's Sommerfeld factor at HSE06's harmonic mean mass. That analysis is by our own code. There is no spin–orbit coupling, dispersion term, vibrational entropy or narrowing of the gap by vibrations.", "lab_check": {"result": "This kind missed most of the marks that were set before it was compared with measurements. Only its levels passed. The figures are HSE06's, mostly for Si, Ge and GaN, and no gate oxide or silicon nitride was checked.", "levels": "Passed in HSE06 and DD-r²SCAN, and missed in the other two. 55 of 57 were found, and missed by 0.13 eV on average (10% of the gap), and by up to 0.67. DD-r²SCAN's missed by 0.13, HISS's by 0.18 and r²SCAN's by 0.28. Differences within a host missed by 0.14 eV, which is 90% of their mean size, though those over 0.2 eV had the right sign in 93% of pairs. The only three in oxides (Ga₂O₃ and ZnO) were all about 0.4 eV too shallow (34 to 71% of their depth). HSE06's gaps of GaN and AlN are 8% too narrow, and the other hybrids' 5 to 16% too wide. Oxides' gaps may be further off.", "relaxation_energies": "Missed. 20 were too large by 0.17 eV on average (53% of the measured mean), as an offset and not a factor, and the other hybrids' were larger still. In GaN about 0.07 eV of that comes from how the measured ones are defined. Changes within a host were good to 28%, and those over 0.1 eV had the right sign in 96% of pairs. Ten phonon energies were 37% too low, largely as they leave out the ions beyond the cell.", "light": "Missed. All 16 energies were too low, by 0.45 eV on average (17%; DD-r²SCAN's missed by 12% and HISS's by 11%) and by up to 1.3 in ZnO, though changes over 0.2 eV within a host all had the right sign. Ten widths in GaN were within 11% on average, but their order was unreliable.", "cross_sections": "Missed badly. 30 of 44 got a value. The 16 that release under three times their relaxation energy were off by a median factor of 10, and by up to 10⁵. The other 14 were off by a median factor of about 6,000, and by up to 10¹⁰ or more, nearly all too low, as were all 7 at attractive centres.", "barriers": "Missed. The cross-sections' own had a value for only 11, which missed by 0.02 eV on average, or as much as their size. Of the 16 classical barriers on the curves, 8 were under 0.1 eV, and the rest were 0.12 to 2.3 eV. So a high barrier or a small cross-section here doesn't show that the real capture is slow."}, "known_error": "A random sample, of 69 levels of 25 defects, was repeated in HSE06 in a cell about twice as large, at one k-point. In gaps over 2 eV the levels moved by 0.3% of the gap on average, the relaxation energies by 1.5% of their mean and the barriers by 5% of theirs. In narrower gaps those were 1.3%, 7% and 27%, the last mostly in a few cases. Cross-sections typically moved under twofold, but at worst by over 10⁵ (in Ge). By the later, fuller set of those repeats, about one in nine distances between the minima, and one in seven Huang–Rhys factors, moved by 10% or more. Searching 26 crossings in all coordinates changed their barriers by about 20% of their mean, and lowered 5 by over 0.1 eV. In a small cell, VASP's HSE06 repeated 172 sums of the two relaxation energies to 0.3% of their mean in the wider gaps, and to 0.5% in the narrower. In one more it ended in another electronic state, and was 55% higher. A barrier that rests on an extended curve is rough. Searching 47 defects again, with three times the random moves, found a state that was over 0.1 eV lower at 5 of their 154 stable charges (3%), all in oxides.", "definitions": "Q is the mass-weighted distance along the straight line from the higher charge's minimum (x = 0) to the lower's (x = 1). A charge's relaxation energy is its energy at the other's structure above its own minimum. Its phonon energy is from the cell's curvature along Q about that minimum, and its Huang–Rhys factor counts the phonons in its relaxation. A barrier on the curves is the least classical energy at which the two states meet, with the carrier at its band's edge. Tunnelling or a crossing off the line can make a real activation energy far lower, and a repulsive centre's field adds to it. Marcus's is (released − λ)²/4λ, for the mean relaxation energy λ, where the two are within twofold. A capture is inverted if it releases more than the final charge's relaxation energy. Light's energies are vertical ones, between the level and that band's edge. They're given where they lie in the gap and both charges keep the carrier on the defect, and don't show that it glows. A width is at half height, for a Gaussian. It takes one vibration along the line for all those in the cell, and so is narrower than they would give wherever soft and stiff ones both take part. A cross-section is for direct capture by many phonons alone, into one final structure, and is the coefficient over √(3kT/m), with the density-of-states mass. It leaves out capture through excited or hydrogen-like states, other vibrations, Auger capture and light, so a real one can be far larger. The carrier is taken to be in its band, though many oxides trap holes by themselves. A host's atom between the sites, with an empty site beside it, has sometimes just swung aside by about 1 Å, with its bonds whole. A small v is a vacancy.", "notes_with_values_in_HSE06_unless_they_name_another_method": ["Some of these results are doubtful; see the notes after them."], "band_gap_eV": {"HSE06": 8.11, "DD-r²SCAN": 10.15, "HISS": 9.45, "r²SCAN": 7.15}, "level_above_valence_band_eV": {"HSE06": 2.11, "DD-r²SCAN": 3.11, "HISS": 2.63, "r²SCAN": 1.44}, "distance_between_the_minima_u½Å": {"HSE06": 2.28, "DD-r²SCAN": 2.43, "HISS": 2.4, "r²SCAN": 2.17}, "longest_move_of_an_atom_Å": {"HSE06": 0.15, "DD-r²SCAN": 0.17, "HISS": 0.16, "r²SCAN": 0.14}, "part_of_each_relaxation_energy_from_ions_beyond_the_cell_eV": 0.39, "states": [{"charge": 3, "net_spin_μB": 1, "structure_in_HSE06": "One Al lies between the sites, with 4 O at 1.72 to 1.84 Å and 1 Te at 2.39 Å. One Te lies 0.81 Å from a 4-fold site of O, with 2 O at 1.98 to 2.37 Å and 4 Al at 2.39 to 2.90 Å. A 6-fold site of Al is empty, 1.33 Å from the Al and 1.18 Å from the Te. Those two atoms are 2.39 Å apart.", "relaxation_energy_eV": {"HSE06": 1.24, "DD-r²SCAN": 1.35, "HISS": 1.35, "r²SCAN": 1.15}, "phonon_energy_meV": {"HSE06": 38, "DD-r²SCAN": 38, "HISS": 38, "r²SCAN": 38}, "Huang_Rhys_factor": {"HSE06": 26.0, "DD-r²SCAN": 29.0, "HISS": 28.0, "r²SCAN": 24.0}}, {"charge": 2, "net_spin_μB": 0, "structure_in_HSE06": "One Al lies between the sites, with 4 O at 1.73 to 1.90 Å and 1 Te at 2.39 Å. One Te lies 0.68 Å from a 4-fold site of O, with 2 O at 2.02 to 2.61 Å and 4 Al at 2.39 to 2.79 Å. A 6-fold site of Al is empty, 1.24 Å from the Al and 1.31 Å from the Te. Those two atoms are 2.39 Å apart.", "relaxation_energy_eV": {"HSE06": 1.4, "DD-r²SCAN": 1.53, "HISS": 1.53, "r²SCAN": 1.32}, "phonon_energy_meV": {"HSE06": 40, "DD-r²SCAN": 40, "HISS": 40, "r²SCAN": 40}, "Huang_Rhys_factor": {"HSE06": 29.0, "DD-r²SCAN": 32.0, "HISS": 32.0, "r²SCAN": 27.0}}], "electron_capture": {"reaction": "Te_O(+3) + e⁻ → Te_O(+2)", "centre": "attractive", "energy_released_eV": {"HSE06": 6.0, "DD-r²SCAN": 7.04, "HISS": 6.81, "r²SCAN": 5.71}, "barrier_on_the_curves_eV": {"HSE06": "over 2.5", "DD-r²SCAN": "over 2.5", "HISS": "over 2.5", "r²SCAN": "over 2.5"}, "Marcus's_barrier_eV": {"HSE06": "over 2.5", "DD-r²SCAN": "over 2.5", "HISS": "over 2.5", "r²SCAN": "over 2.5"}, "emitted_light_eV": {"HSE06": 4.6, "DD-r²SCAN": 5.51, "HISS": 5.28, "r²SCAN": 4.39}, "its_width_at_0_K_eV": {"HSE06": 0.69, "DD-r²SCAN": 0.72, "HISS": 0.72, "r²SCAN": 0.68}, "absorbed_light_that_frees_the_carrier_eV": {"HSE06": 7.24, "DD-r²SCAN": 8.39, "HISS": 8.16, "r²SCAN": 6.86}, "doubts_on_the_cross_section": "In HSE06 the capture releases over three times its relaxation energy, where one vibration gives far too little, and other routes usually take over. An attractive centre often captures much faster through its hydrogen-like states.", "direct_multiphonon_cross_section_at_300_K_cm²": {"HSE06": "under 1e-24", "DD-r²SCAN": "under 1e-24", "HISS": "under 1e-24", "r²SCAN": "under 1e-24"}, "in_HSE06": {"coupling_eV_per_u½Å": 0.0038, "coupling_taken_at": "Te_O(+2)", "Sommerfeld_factor_at_300_K": 30.0}}, "hole_capture": {"reaction": "Te_O(+2) + h⁺ → Te_O(+3)", "centre": "repulsive", "energy_released_eV": {"HSE06": 2.11, "DD-r²SCAN": 3.11, "HISS": 2.63, "r²SCAN": 1.44}, "barrier_on_the_curves_eV": {"r²SCAN": 0.02}, "Marcus's_barrier_eV": {"HSE06": 0.12, "DD-r²SCAN": 0.48, "HISS": 0.25, "r²SCAN": 0.01}, "emitted_light_eV": {"HSE06": 0.87, "DD-r²SCAN": 1.76, "HISS": 1.29, "r²SCAN": 0.29}, "its_width_at_0_K_eV": {"HSE06": 0.62, "DD-r²SCAN": 0.64, "HISS": 0.64}, "absorbed_light_that_frees_the_carrier_eV": {"HSE06": 3.51, "DD-r²SCAN": 4.64, "HISS": 4.17, "r²SCAN": 2.76}, "doubts_on_the_cross_section": "With the coupling at Te_O(+2) instead, HSE06 gives 2.4e-23 cm². A point charge overstates the repulsion of so heavy or weakly screened a carrier.", "direct_multiphonon_cross_section_at_300_K_cm²": {"HSE06": 6.2e-22, "DD-r²SCAN": "under 1e-24", "HISS": 2.1e-23, "r²SCAN": 1.4e-20}, "in_HSE06": {"coupling_eV_per_u½Å": 0.017, "coupling_taken_at": "Te_O(+3)", "Sommerfeld_factor_at_300_K": 5.9e-06, "coefficient_at_300_K_cm³_per_s": 5e-15, "cross_section_cm²": {"150 K": 1e-23, "450 K": 5.7e-21}, "its_activation_energy_near_300_K_eV": 0.15}}, "agreement_between_methods": {"the_level_lies": {"in the gap's lower half": "HSE06, DD-r²SCAN, HISS and r²SCAN"}, "the_lower_barrier_on_the_curves_is": {"the hole's": "HSE06, DD-r²SCAN, HISS and r²SCAN"}, "the_electron's_capture_is": {"inverted": "HSE06, DD-r²SCAN, HISS and r²SCAN"}, "the_hole's_capture_is": {"inverted": "HSE06, DD-r²SCAN, HISS and r²SCAN"}, "range_of_λ_among_the_hybrids_as_percent_of_its_mean": 9}, "atoms_in_HSE06": {"orbital_that_takes_the_carrier": "By Löwdin's projections at x = 0.5 and one k-point, which can make like atoms differ, it has 46% on Te1 (mostly p), 17% on O6 (mostly p) and 7% on O7 (mostly p), and 1% on the half of the atoms that is furthest from the defect.", "bonds_and_near_distances_that_change_most_Å_from_+3_to_+2": ["Te1–O6 2.37 → 2.61", "O9–Al3 1.965 → 2.105", "Al4–Te1 2.520 → 2.403", "Al5–Te1 3.187 → 3.304", "Al6–Te1 2.899 → 2.786", "Al7–O6 1.862 → 1.770", "O6–Al5 1.925 → 1.849"], "columns": "atom | place at x = 0, in Å from the defect's middle | move to x = 1, in Å | moments at x = 0 and 1, in μB | Bader charges likewise", "nearest_atoms": ["Te1 | -1.17 0.08 0.08 | -0.09 0.01 0.10 | 0.42 0.00 | 0.36 -0.20", "Al1 | 1.22 0.03 0.15 | -0.09 -0.01 0.00 | 0.00 0.00 | 2.54 2.53", "O1 | 0.93 1.65 0.68 | 0.00 0.01 -0.01 | 0.01 0.00 | -1.73 -1.74", "O2 | 1.06 -1.65 0.61 | -0.01 -0.01 -0.01 | 0.00 0.00 | -1.73 -1.73", "O3 | 1.50 -0.17 -1.57 | -0.01 0.00 0.01 | 0.00 0.00 | -1.72 -1.72", "O4 | 2.99 -0.12 0.61 | -0.03 -0.01 -0.01 | 0.00 0.00 | -1.73 -1.74", "O5 | -0.89 1.21 -1.51 | -0.02 -0.01 0.04 | 0.00 0.00 | -1.48 -1.49", "O6 | -0.92 -1.44 -1.72 | 0.06 -0.09 -0.10 | 0.18 0.00 | -1.57 -1.69", "Al2 | 2.46 -1.75 -0.83 | -0.01 0.02 0.01 | 0.00 0.00 | 2.58 2.58", "Al3 | -2.60 -1.69 -0.90 | 0.15 0.00 -0.03 | 0.05 0.00 | 2.56 2.56", "Al4 | -2.55 1.51 1.63 | 0.03 0.05 -0.01 | 0.06 0.00 | 2.55 2.54", "Al5 | -0.07 -0.18 -2.90 | 0.00 -0.05 0.02 | 0.00 0.00 | 2.59 2.59", "O7 | -1.47 2.69 0.64 | 0.01 0.11 0.04 | 0.08 0.00 | -1.68 -1.72", "Al6 | -2.55 -1.58 2.02 | -0.02 0.01 -0.02 | 0.01 0.00 | 2.57 2.57", "O8 | -0.97 1.32 2.76 | 0.01 0.06 0.07 | 0.04 0.00 | -1.70 -1.72", "O9 | -3.85 -1.49 0.59 | -0.01 -0.02 0.02 | 0.01 0.00 | -1.73 -1.72", "Al7 | -0.08 -2.93 -2.45 | 0.02 -0.03 -0.03 | 0.01 0.00 | 2.59 2.59"]}, "curves_in_HSE06": {"columns": "x | Q in u½Å | the cell's energy in eV above its own minimum, of Te_O(+3) | of Te_O(+2). Brackets mark a point that the curve leaves out, as one charge's electrons are changing their state there or before it, and a dash one that wasn't obtained.", "points": ["-1.64 | -3.74 | 2.601 | 7.065", "-1.22 | -2.77 | 1.408 | 5.021", "-0.81 | -1.85 | 0.609 | 3.339", "-0.40 | -0.92 | 0.147 | 1.995", "0.00 | 0.00 | 0.000 | 1.008", "0.25 | 0.57 | 0.055 | 0.564", "0.50 | 1.14 | 0.217 | 0.249", "0.75 | 1.71 | 0.480 | 0.062", "1.00 | 2.28 | 0.841 | 0.000", "1.38 | 3.14 | 1.551 | 0.139", "1.78 | 4.07 | 2.525 | 0.598", "2.20 | 5.02 | (3.705) | 1.398", "2.64 | 6.02 | – | 2.600"]}, "host_crystal": {"primitive_cell_Å": ["-4.7596 0.0000 0.0000", "2.3798 -4.1219 0.0000", "-2.3798 1.3740 4.3321"], "supercell_matrix": [[-2, -3, -1], [0, 2, -1], [3, 0, -1]], "nearest_image_Å": 12.7, "means_over_directions_in_r²SCAN": {"optical_permittivity": 3.1, "static_permittivity": 10.1, "mean_longitudinal_optical_phonon_meV": 108}, "masses_of_one_band_and_valley_in_HSE06": {"electron": {"density_of_states": 0.38, "harmonic_mean": 0.38}, "hole": {"density_of_states": 2.1, "harmonic_mean": 0.9}}}, "notes_on_the_results": {"notes_with_values_in_HSE06_unless_they_name_another_method": ["This Te_O(+3) lies 0.93 eV above the lowest that was found at that charge, and so is metastable. The level between the two charges' lowest states is at 3.04 eV from the valence band's edge.", "Te_O(+3) is never the lowest charge (a negative U), by at least 0.18 eV: +4 and +2 are equal at 3.21 eV from the valence band's edge."]}, "run_times": ["HSE06 relaxation and search for lower electronic states in our DFT code, 4 runs (190 atoms): 19 to 24 s each on one H100.", "HSE06 in our DFT code: both charges' relaxations, the points of both curves, and the searches for lower electronic states (190 atoms): 137 s on one H100.", "HSE06 relaxation of the perfect supercell, and band edges in the primitive cell, in our DFT code (190 atoms): 22 s on one H200.", "HSE06 electron–phonon couplings with the band edges in our DFT code (190 atoms): 101 s on one H100.", "DD-r²SCAN in our DFT code: both charges' relaxations, the points of both curves, and the searches for lower electronic states (190 atoms): 197 s on one H100.", "DD-r²SCAN relaxation of the perfect supercell, and band edges in the primitive cell, in our DFT code (190 atoms): 14 s on one H200.", "HISS in our DFT code: both charges' relaxations, the points of both curves, and the searches for lower electronic states (190 atoms): 197 s on one H100.", "HISS relaxation of the perfect supercell, and band edges in the primitive cell, in our DFT code (190 atoms): 28 s on one H200.", "r²SCAN in our DFT code: both charges' relaxations, the points of both curves, and the searches for lower electronic states (190 atoms): 631 s on 32 vCPUs (AMD EPYC 9755).", "r²SCAN relaxation of the perfect supercell, and band edges in the primitive cell, in our DFT code (190 atoms): 12 s on 32 vCPUs (AMD EPYC)."]}